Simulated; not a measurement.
{"formula": "Al2SbAs", "space_group": "P-4m2", "property": "point defect", "of": {"defect": "Mg on Al's site"}, "method": {"name": "HSE06 supercell at one k-point, with the atoms relaxed from where r²SCAN+rVV10 left them after a search in PBEsol, and corrected for its size", "program": "VASP 6.6.1, with our DFT code for the band gap and the permittivities, and pydefect 0.10.1 for the correction", "known_error": "Only two deep acceptors' levels were checked, which were 0.06 and 0.13 eV deeper than measured; it binds localised holes less deeply than our study in r²SCAN, by up to 2 eV in the widest gaps; those tests had no relaxation in the hybrid."}, "notes": ["Charges from +1 to −1 were calculated, in a supercell of 48 atoms whose images lie 11.1 Å apart. There, at one mean-value k-point, away from Γ, VASP relaxed nine defect structures with PBEsol, and then, with r²SCAN+rVV10, the best at each charge that the defect held. A relaxation stops, often at its first step in the second functional, once it is predicted to gain under 4 meV more in the first or 8 meV in the second, and that gain is counted. One that runs out of steps may have up to 50 meV left. The size correction (after Kumagai and Oba) uses a static permittivity of 11.0 to 11.2 by axis.", "Only the nearest neighbours are listed, so longer bonds may be left out.", "The remaining notes are on the crystal's structure and ground state.", "Without spin–orbit coupling, a narrow gap in r²SCAN+rVV10 of a compound of Sb, Te, Hg or Tl can be too wide as well as too narrow.", "With spin–orbit coupling a gap in r²SCAN+rVV10 is usually too narrow, so it needn't be nearer the real one than the gap without."], "caution": "Some of these results are doubtful; see the notes after them.", "structure": {"cell": {"a": 4.177, "c": 5.92}, "sites": [["Al", "2g", 0, 0.5, 0.2692], ["Sb", "1a", 0, 0, 0], ["As", "1c", 0.5, 0.5, 0.5]], "relaxed_in": "r²SCAN+rVV10", "starting_structure": "an ordered model of a disordered alloy, made by putting other elements into a structure from the Materials Project or the Crystallography Open Database and relaxing it with the learned potential PET-OMat"}, "values": {"host_band_gap_eV": 1.38, "stable_charges": [0, -1], "further_charges_may_be_stable": true, "transition_levels": [{"charges": "0/-1", "above_valence_band_eV": null, "below_conduction_band_eV": null}]}, "ground_state": {"method": "r²SCAN+rVV10", "program": "our DFT code", "energy_above_hull_meV_per_atom": 37, "magnetic_order": "none"}, "repeats": [{"of": "the study of a defect in HSE06", "report": ["Where the record gives no value, any figure that this repeat has for it isn't a value either.", "Our DFT code repeated one HSE06 run for each charge that counts, on the structure that was picked from VASP's runs, with its own PAW files. Counting from the valence-band top, it has (0/−1) at 0.37 eV (0.36 eV). The defect's emission peaks at 0.81 eV (0.80 eV). The band is 0.26 eV wide (0.27 eV) at 300 K, but that keeps the phonons' energy from VASP's forces. The light is that of the transition that was picked from VASP's levels, and its relaxation is 0.21 eV (0.22 eV). VASP's values are in brackets. The relaxations, the gap, the step from the supercell's k-point to the true valence-band top and the permittivity weren't repeated. Our DFT code's orbitals weren't examined, so VASP's runs decide which states count.", "VASP finds no donor level, and the states that our DFT code repeated give none.", "The light's figures are only for information in both codes.", "The repeat doesn't remove any doubt that the notes give."], "run_times": {"this_calculation": ["Our DFT code, HSE06 single point, 4 runs (48 atoms, 1 k-point): from 39 s to 1.8 min (spin-polarised) on 16 vCPUs (AMD EPYC), summing to 4.0 min.", "pydefect, finite-size charge corrections, 2 runs: 2 s each on 4 vCPUs (AMD EPYC).", "Our DFT code, r²SCAN+rVV10 single point with band energies (4 atoms, 245 k-points, bands at 26 k-points): 8 s on 4 vCPUs (AMD EPYC).", "Together these used 65 vCPU-minutes."]}}], "notes_on_the_results": {"notes": ["VASP then relaxed the perfect cell and three of the defect's structures in HSE06, on the same lattice but without dispersion forces. The perfect cell's atoms moved by up to 0.01 Å, which gained 0.01 eV, and the defect's structures were given the same moves beforehand. The valence-band top is the perfect cell's highest level, moved by r²SCAN's step from its k-point to the true top. The gap of 1.38 eV is HSE06's by our DFT code on r²SCAN's structure, plus the 0.05 eV by which relaxing widened it at the cell's k-point. These values leave out spin–orbit coupling, which narrows the ground state's gap by 0.17 eV.", "A carrier is widely spread in the hybrid. In so small a cell its exchange with itself and the size correction then make its level too deep, so that isn't settled. In our tests such acceptors came out 0.15 to 0.35 eV deeper than measured.", "With r²SCAN+rVV10, VASP also ran the states that are stable or nearly so in a larger supercell, of 96 atoms whose images lie 14.5 Å apart, but at a charge of 0, a carrier that was held in the first cell didn't stay localised there. So they all keep the first cell's energies, of which that state's is less sure than usual.", "As the Fermi level rises through the gap, the defect's charge goes from 0 to −1. (0/−1) isn't settled, and came out 0.36 eV above the valence-band top and 1.02 eV below the conduction-band bottom. No positive state was found to be stable in the gap (but no starting structure put a second hole into the first one's distortion).", "Counting from the valence-band top, the study from r²SCAN+rVV10's energies, in HSE06's gap of 1.33 eV on r²SCAN's structure, has (0/−1) at 0.41 eV. That study's energy at a charge of 0 isn't plain r²SCAN's, whose self-interaction tends to spread a carrier. The trapped hole's energy is taken from its orbital, as calculated in the same structure without that carrier. Not all of that study's levels are settled.", "At a charge of −1, it has 2 As at 2.59 Å and 2 Sb at 2.72 Å, where Al had 2 As at 2.50 Å and 2 Sb at 2.62 Å. At a charge of 0, with one unpaired electron and 58% of the atoms' spin on two Sb, it has 2 As at 2.56 Å and 2 Sb at 2.81 Å, where Al had 2 As at 2.50 Å and 2 Sb at 2.62 Å.", "The defect's own relaxation in HSE06 gained 0.01 eV at 0 and 0.00 eV at −1. At a charge of 0 a carrier has a wide orbital, which in so small a cell gains up to 0.11 eV too much by exchange with itself, so it may be bound that much less. With self-interaction taken out, the study in r²SCAN traps a hole 0.41 eV from the valence-band top, at a charge of 0. Methods can differ by half an eV or more on such a carrier, even on one structure.", "The following capture's numbers are only for information, and aren't settled, since its level isn't. At a charge of 0 the defect can capture an electron from the conduction-band bottom, which frees 1.02 eV. The atoms then move, by 1.6 amu^½ Å in mass-weighted distance, and give 0.22 eV to phonons, so the emission peaks at 0.80 eV. Of that relaxation, 0.04 eV is the correction for the cell's size, mostly for the ions' polarisation beyond it. The motion and its forces are only those within the cell. By the forces that set off that motion, the phonons' mean energy is 36 meV, and so the Huang–Rhys factor is 6.0. That makes the band 0.21 eV wide at half its height in the cold, and 0.27 eV at 300 K. The two states' parabolas cross 0.74 eV up, which is the classical barrier to capture without light. Any error in HSE06's gap passes into these energies."]}, "run_times": {"this_property": ["Our DFT code, r²SCAN single point, 2 runs (4 atoms): 5 s (96 k-points) and 9 s (392 k-points) on 4 vCPUs (AMD EPYC).", "Our DFT code, r²SCAN single point with band energies, 3 runs (4 atoms): from 5 s (96 k-points, bands at 78 k-points) to 5 s (245 k-points, bands at 4 k-points) on 4 vCPUs (AMD EPYC), summing to 15 s.", "Our DFT code, HSE06 single point with band energies (4 atoms, 245 k-points, bands at 4 k-points): 29 s on 16 vCPUs (AMD EPYC).", "Our DFT code, r²SCAN DFPT Γ-point phonons, permittivity and Born charges with their ground state (4 atoms, 216 k-points, 1,000-point k-mesh for the density and further k-points of its own for the field's response): 54 s on 4 vCPUs (AMD EPYC).", "pydefect, finite-size charge corrections, 18 runs: 1 to 3 s each on 4 vCPUs, summing to 36 s.", "Its runs, timed or not, include those on the perfect crystal, and the semilocal search for the defect's structures."]}}